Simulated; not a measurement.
{"formula": "C7H9FO2", "space_group": "C2/c", "property": "Bader charges", "method": {"name": "r²SCAN+rVV10, with Bader's analysis of the density", "program": "our DFT code", "known_error": "In our tests on over 100 crystals, our DFT code's and VASP's mean charges of an element differed by 0.01 e in the median, and by about 0.3 e at most, in perchlorates, where our DFT code's match a calculation with all the electrons."}, "notes": ["Sites are numbered by element in the order of the structure's list, and are given only where an element's atoms differ by 0.05 e or more.", "A Bader charge is not an oxidation state: in a salt it's usually smaller, and in an alloy it also counts how the atoms share the space.", "Our own script averages the atoms' charges, and gives any maximum of the density on a bond between two like atoms of a non-metal or metalloid to those atoms.", "The remaining notes are on the crystal's structure and ground state.", "In a crystal of molecules, the gap in r²SCAN+rVV10 was typically 35 to 45% narrower than by G₀W₀ in our tests."], "values": {"mean_charges_e": {"C": 0.34, "H": 0.08, "O": -1.2, "F": -0.68}, "charges_of_unlike_sites_e": {"C1": 0.0, "C2": 0.41, "C3": -0.03, "C4": -0.08, "C5": 1.59, "C6": -0.04, "C7": 0.51, "O1": -1.15, "O2": -1.25}, "mean_basin_volumes_Å3": {"C": 9.6, "H": 5.9, "O": 15.5, "F": 14.3}}, "structure": {"cell": {"a": 8.381, "b": 7.9, "c": 20.046, "beta": 90.77}, "sites": [["C", "8f", 0.0731, 0.1755, 0.3436], ["C", "8f", 0.0754, 0.2217, 0.5286], ["C", "8f", 0.0856, 0.1368, 0.135], ["C", "8f", 0.1595, 0.0627, 0.3093], ["C", "8f", 0.1588, 0.3069, 0.9173], ["C", "8f", 0.1806, 0.2442, 0.1016], ["C", "8f", 0.1776, 0.409, 0.7153], ["H", "8f", 0.0753, 0.3318, 0.4957], ["H", "8f", 0.1098, 0.0609, 0.7973], ["H", "8f", 0.1212, 0.2996, 0.3556], ["H", "8f", 0.0932, 0.4992, 0.693], ["H", "8f", 0.1156, 0.1095, 0.5023], ["H", "8f", 0.1318, 0.0117, 0.1469], ["H", "8f", 0.1507, 0.2463, 0.5722], ["H", "8f", 0.1407, 0.3699, 0.0873], ["H", "8f", 0.1732, 0.4216, 0.7698], ["O", "8f", 0.0845, 0.1835, 0.9509], ["O", "8f", 0.0958, 0.443, 0.9047], ["F", "8f", 0.1226, 0.2465, 0.6992]], "relaxed_in": "r²SCAN+rVV10", "starting_structure": "a measured one from the Crystallography Open Database"}, "ground_state": {"method": "r²SCAN+rVV10", "program": "our DFT code", "energy_above_hull_meV_per_atom": 242, "magnetic_order": "none"}, "notes_on_the_results": {"notes": ["The remaining notes are on the crystal's structure and ground state.", "Its volume ends 8% smaller than in the measured structure from which it began. The calculation leaves out thermal and zero-point expansion."]}, "run_times": {"this_property": ["Our DFT code, r²SCAN+rVV10 single point with Bader charges (76 atoms, 64 k-points): 25 s on 16 vCPUs (AMD EPYC)."]}}